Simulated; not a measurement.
{"formula": "Ca2PbI6", "space_group": "R-3m", "property": "spin–orbit splittings at the band edges", "method": {"name": "r²SCAN with spin–orbit coupling", "program": "dft", "known_error": "In our tests on 11 semiconductors with no atom heavier than tellurium, r²SCAN's split-off energies were typically 5% under the measured ones (in Carrier and Wei, arXiv:cond-mat/0403409), while its gaps are usually too narrow, and its spin splittings have had only one test against measurement (Sakano et al., arXiv:1205.3005)."}, "notes": ["The bands, and so the gap, were made self-consistent with spin–orbit coupling, with no atom moved.", "The crystal has an inversion, which with time reversal keeps every level twofold, so no band's spins are split.", "The ground state's gap with the coupling is from another run, whose band edges were sought in another way.", "Coordinates of k are in the reciprocal axes of the conventional cell.", "The remaining notes are on the crystal's structure and ground state.", "Without spin–orbit coupling, the gap in r²SCAN+rVV10 of a halide of Tl or Pb is typically about 10% too narrow.", "With spin–orbit coupling a gap in r²SCAN+rVV10 is usually too narrow, so it needn't be nearer the real one than the gap without."], "values": {"r²SCAN_gap_without_the_coupling_eV": 2.98, "r²SCAN_gap_with_the_coupling_eV": 2.05, "valence_top_at": "zone-boundary point k = (0, 0, 1.5)", "conduction_bottom_at": "zone-boundary point k = (0, 0, 1.5)", "valence_spin_splitting_meV": 0, "valence_spin_splitting_coefficient_α_eV_Å": 0, "conduction_spin_splitting_meV": 0, "conduction_spin_splitting_coefficient_α_eV_Å": 0}, "structure": {"cell": {"a": 4.496, "c": 63.198}, "sites": [["Ca", "6c", 0, 0, 0.4451], ["Pb", "3a", 0, 0, 0], ["I", "6c", 0, 0, 0.0839], ["I", "6c", 0, 0, 0.1937], ["I", "6c", 0, 0, 0.303]], "relaxed_in": "r²SCAN+rVV10", "starting_structure": "a calculated one, made by putting other elements into a structure from the Materials Project or the Crystallography Open Database and relaxing it with the learned potential PET-OMat"}, "ground_state": {"method": "r²SCAN+rVV10", "program": "dft", "energy_above_hull_meV_per_atom": 1, "magnetic_order": "none"}, "notes_on_the_results": {"notes": ["Without the coupling, the conduction edge at the zone-boundary point k = (0, 0, 1.5) has three levels within 796 meV. With it, the second pair of levels there lies 1.50 eV higher than the first, and the third 2.15 eV higher. The closest fit to one threefold level has a split-off energy of 1.70 eV. That doesn't count as a value, since levels so far apart may be unrelated, and fit by chance.", "Without the coupling, the valence edge isn't a threefold level that lies clear of the other bands, so it gets no split-off energy."]}, "run_times": {"this_property": ["r²SCAN single point, 2 runs (9 atoms): 9 s (25 k-points) and 22 s (169 k-points) on 4 vCPUs (Intel Xeon).", "r²SCAN single point with band energies, 3 runs (9 atoms, 25 k-points): from 12 s (bands at 6 k-points) to 40 s (bands at 30 k-points) on 4 vCPUs (Intel Xeon), summing to 87 s.", "r²SCAN+SOC single point with band energies (9 atoms, 25 k-points, with a search for the band edges over many further k-points): 16 s on 16 vCPUs (Intel Xeon).", "Together these used 12 vCPU-minutes."]}}